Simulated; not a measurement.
{"formula": "Ti5B2Te", "space_group": "I4/mcm", "property": "magnetic ground state among collinear orders", "method": {"name": "r²SCAN", "program": "dft", "known_error": "On metals with no moment on V to Ni or in an f shell in our tests, it told rightly whether a magnet has a net moment or is an antiferromagnet in 4 of 7, gave moments to 7 of 18 that have no magnetic order, and made weak magnets' moments several times too large. Its competing phases and elements may have used any of our builds. Put on one zero, their energies agreed within 0.13 meV per atom in nine of ten, but about one magnetic run in fifty ended in another state."}, "notes": ["The moments are spins alone, and a site's is that within a sphere whose radius is about 0.4 of its atom's shortest bond.", "A label such as Ti1 counts that element's sites, in the structure's order.", "The values with spin–orbit coupling rest on a further run, with no atom moved and the spins started along c. All the others leave it out."], "caution": "Some of these results are doubtful; see the notes after them.", "values": {"magnetic_order": "ferromagnetic", "kind_of_order_is_decided_in_this_method": false, "net_moment_μB_per_formula_unit": 0.61, "magnetisation_T": 0.062, "site_moments_μB": {"Ti1": 0.23, "Ti2": 0.05}, "spin_polarisation_at_fermi_level_percent": -30, "with_spin_orbit": {"sizes_of_spin_moments_μB": {"Ti": {"from": 0.02, "to": 0.15}}, "net_spin_moment_μB_per_formula_unit": 0.35}, "without_it_on_the_same_k_points": {"sizes_of_spin_moments_μB": {"Ti": {"from": 0.02, "to": 0.15}}, "net_spin_moment_μB_per_formula_unit": 0.35}, "list_of_orders": [{"order": "spins opposed in half of the Ti1–Ti1 pairs at 4.38 Å and none at 6.00 Å", "energy_meV_per_magnetic_atom": -0.5}, {"order": "parallel spins", "energy_meV_per_magnetic_atom": 0}, {"order": "spins opposed in none of the Ti1–Ti1 pairs at 4.38 Å and all at 6.00 Å", "energy_meV_per_magnetic_atom": 0.0}, {"order": "spins opposed in all of the Ti1–Ti1 pairs at 4.38 Å and all at 6.00 Å", "energy_meV_per_magnetic_atom": 1.3}]}, "structure": {"cell": {"a": 6.195, "c": 11.994}, "sites": [["Ti", "4c", 0, 0, 0], ["Ti", "16l", 0.1712, 0.6712, 0.1247], ["B", "8h", 0.388, 0.888, 0], ["Te", "4a", 0, 0, 0.25]], "relaxed_in": "r²SCAN", "starting_structure": "a calculated one from the Alexandria database"}, "ground_state": {"method": "r²SCAN", "program": "dft", "energy_above_hull_meV_per_atom": 47}, "notes_on_the_results": {"notes": ["By their coarse meshes of k-points, the list's energies can be several meV off.", "The polarisation is averaged over about 0.1 eV, and is negative since it favours the minority spin.", "The magnetic order is undecided, since the lowest states are too close to rank with confidence. One of them has opposed spins and no net moment, and the values are for another. The pairs that Te bridges at over 140° are Ti–Te–Ti at 6.00 Å (180°). DFT often gives a metal weak moments that the real one lacks, so this one's may not be real.", "No state is clearly lower than this one, of those found from eight collinear starts. The list's distances and energies, per magnetic atom, are from rougher runs with fewer k-points, on the structure relaxed from parallel spins. With the two compared states relaxed and with the full k-points, the best other state lies 0.3 meV per magnetic atom lower. That is so slight that parallel spins are shown by convention. The list leaves out the state without moments, which lies at +2.5. One rougher run, whose opposed spins are slight within the atomic spheres, ended 0.8 meV per magnetic atom above parallel spins, and isn't counted among the other states. The atoms that count as magnetic here are 1/5 of the Ti.", "Its states at the Fermi level have no value with spin–orbit coupling, since the ground state and the further runs with it and without it don't all have the same net moment, which may or may not be the coupling's doing."]}}